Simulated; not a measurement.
{"formula": "CaMgSi2O6", "space_group": "C2/c", "property": "the thermal expansion, the Grüneisen parameter, and the volume and bulk modulus when warm", "method": {"name": "quasi-harmonic phonons, starting from the crystal as relaxed in r²SCAN", "program": "The DFT code; the learned potential PET-OMAD; the learned potential PET-MAD; the learned potential PET-OMat", "settings": {"functional": "PBEsol", "axes": false}, "run_in": "PBEsol", "by_quantity": ["bulk modulus: PBEsol, Reuss's bound at 300 K, on the crystal relaxed again in that", "Grüneisen parameter: PBEsol, quasi-harmonic to first order, at 300 K, on the crystal relaxed again in that", "heat capacity: PBEsol, quasi-harmonic to first order, at constant pressure, with the electrons' part, if any, at 300 K, on the crystal relaxed again in that", "linear thermal expansion: PBEsol, quasi-harmonic to first order, at 300 K, on the crystal relaxed again in that; a mean over directions", "mean linear thermal expansion: PBEsol, quasi-harmonic to first order, on the crystal relaxed again in that; a mean over directions"], "in_general": "Phonons at a few wavevectors are calculated with the crystal pulled and pushed, after relaxing it in the chosen functional. Grüneisen's relation gives the expansion, at the volume of 0 K. Further anharmonicity and magnetic disorder are left out. For 50 simple crystals at 300 K, PBEsol and r²SCAN were typically 5–10% off measurement, and one time in ten a quarter off (Adachi, 2009; Corruccini and Gniewek, 1961; others). The DFT code gives the forces and stresses. Our own scripts take the compliance and the phonons by finite differences, and sum over the modes. Learned potentials, on structures that they relaxed, usually guide the choice of wavevectors and swelling.", "caveats": ["Learned potentials only chose its wavevectors and screened its stability.", "This first-order formula was chosen here over the full quasi-harmonic one because it matched measured expansions better, and this crystal may have been among those compared."]}, "caution": "Some of these results are doubtful; see the notes after them.", "values": {"mean_linear_thermal_expansion_at_300_K_by_PBEsol_in_10⁻⁶/K": 9.1, "mean_linear_thermal_expansion_from_300_to_1000_K_by_PBEsol_in_10⁻⁶/K": 10.8, "mean_Grüneisen_parameter_at_300_K_by_PBEsol": 1.05, "thermal_pressure_coefficient_at_300_K_by_PBEsol_in_MPa/K": 2.66, "Reuss_bulk_modulus_at_300_K_by_PBEsol_in_GPa": "95.2 (and 103.0 at 0 K without vibrations)", "heat_capacity_at_constant_pressure_at_300_K_by_PBEsol_in_J/(K·mol_of_atoms)": 17.0, "volume_at_300_K_with_vibrations_by_PBEsol_in_Å³_per_atom": "11.15 (and 11.00 without them)", "mean_linear_thermal_expansion_at_300_K_in_the_full_quasi-harmonic_approximation_by_PBEsol_in_10⁻⁶/K": 9.5, "share_of_the_positive_part_of_the_expansion_at_300_K_that_modes_with_a_negative_Grüneisen_parameter_cancel_by_PBEsol_in_%": 0}, "structure": {"cell": {"a": 9.759, "b": 8.907, "c": 5.26, "beta": 105.99}, "sites": [["Ca", "4e", 0, 0.1993, 0.25], ["Mg", "4e", 0, 0.5913, 0.25], ["Si", "8f", 0.2136, 0.0935, 0.7691], ["O", "8f", 0.1156, 0.4123, 0.1425], ["O", "8f", 0.1382, 0.2505, 0.6799], ["O", "8f", 0.1494, 0.0174, 0.0028]], "relaxed_in": "r²SCAN", "starting_structure": "a measured one from the Crystallography Open Database"}, "notes_on_the_results": {"notes": ["Thermal expansion, quasi-harmonic to first order, in the DFT code with PBEsol, after relaxing the crystal again in that method, to 11.00 Å³ per atom. The phonons are frozen waves at one special wavevector, in a supercell of 40 atoms, with the crystal pulled and pushed by up to 0.8%. The wavevectors were chosen by the learned potentials PET-OMAD and PET-MAD, which give 8.4 and 8.7 × 10⁻⁶/K for the mean coefficient, on structures that the potentials relaxed and DFT didn't. In our tests such a set typically missed a denser one's mean coefficient by 1%, and one time in ten by 4%.", "At 300 K the mean linear coefficient is 9.1 × 10⁻⁶/K. The mean coefficient is 3.7 at 100 K, 7.4 at 200 K, 10.0 at 400 K, 10.5 at 500 K, 11.1 at 700 K, 11.4 at 1000 K and 11.6 at 1300 K, and averages 10.8 from 300 to 1000 K. The modes and the stiffness are kept as at 0 K, so a real crystal's coefficient usually rises further when hot.", "At 300 K the coefficient is the mean Grüneisen parameter, 1.05, times the heat capacity, 2.53 J/(K cm³), over three times the bulk modulus, 97.8 GPa by Reuss's bound, all at the volume that zero-point motion gives at 0 K. The first two multiply to the thermal pressure coefficient, by which the pressure rises at fixed volume: 2.66 MPa/K. The full quasi-harmonic approximation, which lets the crystal soften as it swells and here, as a simplification, takes each frequency as a straight line in the strain, gives 9.5 × 10⁻⁶/K, and in insulators tends to overshoot.", "The lowest third of the modes, at 209 cm⁻¹ on average and with 49% of their kinetic energy on O, have a Grüneisen parameter of 1.37, and add 5.3 × 10⁻⁶/K to the mean coefficient. For the middle third (377 cm⁻¹, 65% on O) those are 0.93 and 3.0, and for the highest (806 cm⁻¹, 67% on O) 0.50 and 0.7. In our test, a finer set of wavevectors typically moved such a parameter by under 0.1, but by up to 0.4, and a frequency by up to 6%. No mode at these wavevectors has a negative Grüneisen parameter.", "Zero-point motion changes the static crystal's volume by +0.92%, and warming to 300 K by a further +0.46%, which makes 11.15 Å³ per atom. That takes the bulk modulus from the static crystal's 103.0 GPa to 95.2. The heat capacity at 300 K is 16.9 J/(K·mol of atoms) at constant volume, and 17.0 at constant pressure.", "The calculated modes' frequencies follow, in cm⁻¹ at the volume of 0 K, with each one's Grüneisen parameter under an even pressure in brackets. At q = (1, 0, 1/2): 2 × 132 (2.94), 2 × 146 (0.87), 2 × 176 (1.35), 2 × 182 (1.51), 2 × 196 (1.80), 2 × 224 (0.42), 2 × 232 (1.55), 2 × 244 (1.37), 2 × 276 (0.90), 2 × 285 (0.80), 2 × 303 (1.01), 2 × 309 (1.29), 2 × 327 (1.15), 2 × 344 (1.10), 2 × 360 (0.91), 2 × 380 (0.79), 2 × 410 (0.78), 2 × 422 (0.77), 2 × 452 (0.83), 2 × 465 (0.57), 2 × 524 (0.35), 2 × 542 (0.44), 2 × 605 (0.50), 2 × 659 (0.63), 2 × 888 (0.66), 2 × 900 (0.50), 2 × 928 (0.40), 2 × 958 (0.46), 2 × 1003 (0.62), 2 × 1053 (0.59). Here q is in the reciprocal axes of the conventional cell.", "In DFT the crystal is stable at the wavevectors that were calculated, near the volume that zero-point motion gives it, and hasn't been tested elsewhere. It is stable throughout the zone in the learned potentials PET-OMAD, PET-MAD and PET-OMat, on structures that the potentials relaxed and DFT didn't. Left out are defects, melting and other changes of phase, and any anharmonicity beyond the modes' shift with strain."], "on_the_method": {"caveats": ["The wavevectors were chosen by the learned potentials PET-OMAD and PET-MAD, which give 8.4 and 8.7 × 10⁻⁶/K for the mean coefficient, on structures that the potentials relaxed and DFT didn't. In our tests such a set typically missed a denser one's mean coefficient by 1%, and one time in ten by 4%.", "For the middle third (377 cm⁻¹, 65% on O) those are 0.93 and 3.0, and for the highest (806 cm⁻¹, 67% on O) 0.50 and 0.7. In our test, a finer set of wavevectors typically moved such a parameter by under 0.1, but by up to 0.4, and a frequency by up to 6%."]}}, "run_times": {"this_calculation": ["PBEsol single point, 72 runs: from 2 s (20 atoms, 45 k-points) to 49 s (40 atoms, 3×3×3 k-mesh) on 4 vCPUs, summing to 23 min.", "PBEsol relaxation (20 atoms, 45 k-points, 7 steps): 16 s on 4 vCPUs (AMD EPYC).", "The learned potential PET-OMAD, relaxation, and quasi-harmonic phonons in supercells (20-atom unit cell): 90 s on 4 vCPUs (AMD EPYC).", "The learned potential PET-MAD, relaxation, and quasi-harmonic phonons in supercells (20-atom unit cell): 2.1 min on 4 vCPUs (AMD EPYC).", "The learned potential PET-OMat, relaxation, and quasi-harmonic phonons in supercells (20-atom unit cell): 87 s on 4 vCPUs (AMD EPYC).", "Together these used 1.9 vCPU-hours."]}}